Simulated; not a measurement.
{"formula": "SrNiSb", "space_group": "C2/m", "property": "electric field gradients and quadrupole couplings", "method": {"name": "r²SCAN+rVV10", "program": "our DFT code", "known_error": "In our tests on 74 crystals, 83 quadrupole couplings of various elements lay typically 10% from the measured ones, and within 25% four times in five, though small ones can be far off."}, "notes": ["The gradients are for atoms at rest. Vzz is the tensor's principal value of largest size. A coupling is the size of eQVzz/h, for the isotope's tabulated quadrupole moment Q (Stone, IAEA, INDC(NDS)-0833, 2021).", "Spin–orbit coupling is left out, which can move the gradients at and beside Sb. In our tests it moved some heavy elements' by next to nothing, and Bi's in Bi₂Se₃ by over half.", "The gradient at Ni is less sure than the known error says. In our repeats of gradients over 0.3 × 10²¹ V/m² that passed our other checks, our DFT code's and VASP's sizes differed by over a quarter at 17 of 48 sites of Ni and 12 of 44 of Ir, against 4% of all others."], "caution": "Some of these results are doubtful; see the notes after them.", "values": {"sites": {"Sr": {"Vzz_1e21_V_per_m2": -2.9, "asymmetry": 0.11, "isotope": "87Sr", "quadrupole_coupling_size_MHz": 21.4, "highest_NQR_line_MHz": 3.56}, "Ni": {"Vzz_1e21_V_per_m2": -2.27, "asymmetry": 0.61, "isotope": "61Ni", "quadrupole_coupling_size_MHz": 8.91, "highest_NQR_line_MHz": 4.72}, "Sb": {"Vzz_1e21_V_per_m2": 7.23, "asymmetry": 0.03, "Vzz_axis": "at 70° to its shortest bond (to Ni)", "isotope": "121Sb", "quadrupole_coupling_size_MHz": 94.9, "highest_NQR_line_MHz": 28.5}}}, "structure": {"cell": {"a": 12.327, "b": 4.245, "c": 5.876, "beta": 102.18}, "sites": [["Sr", "4i", 0.1118, 0, 0.2986], ["Ni", "4i", 0.215, 0, 0.8895], ["Sb", "4i", 0.3826, 0, 0.2275]], "relaxed_in": "r²SCAN+rVV10", "starting_structure": "a calculated one from the Alexandria database"}, "ground_state": {"method": "r²SCAN+rVV10", "program": "our DFT code", "energy_above_hull_meV_per_atom": 81, "magnetic_order": "none"}, "notes_on_the_results": {"notes": ["By Löwdin's projections, Sb's p orbital along the axis of Vzz holds 1.24 electrons, and the two across it 1.30 each on average. These counts move charge from anions to cations, so they compare only between sites with like neighbours, and to about 0.03 electron. In our tests an imbalance of under 0.2 electron followed the gradient poorly.", "At Sr and Ni, a coarser mesh of k-points may change the gradient by up to a quarter, or by 0.04 × 10²¹ V/m² where it is small.", "The remaining notes are on the crystal's structure and ground state.", "Another structure of this formula, one built by analogy with a form of SrPtSb, in space group P-6m2, lies 7 meV per atom below the crystal."]}, "run_times": {"this_property": ["Our DFT code, r²SCAN+rVV10 single point with electric field gradients, 2 runs (6 atoms): 22 s (1,440 k-points) and 39 s (2,880 k-points) on 16 vCPUs (AMD EPYC).", "Our DFT code, r²SCAN+rVV10 single point (6 atoms, 640 k-points): 15 s on 16 vCPUs (AMD EPYC).", "Together these used 20 vCPU-minutes."]}}